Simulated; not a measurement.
{"molecule": "Ru(CO)4(SMe2)", "what": "The cross section and rate for the ionisation of tetracarbonyl(dimethyl sulfide)ruthenium by electrons, with its polarisability, in the gas", "formula": "C6H6O4RuS", "ligands": {"CO": "carbonyl", "SMe2": "dimethyl sulfide"}, "about": "Each species is calculated as one molecule in vacuum, in its lowest form found. Molecules are chosen to fill series, and some have never been made.", "series": ["The ions of M(CO)4(SMe2), in the gas", "The ions of Ru(CO)4L (L neutral), in the gas"], "method": {"structure": "The lowest form found of the neutral, a singlet, from starts that the learned potential OrbMol-v2 proposed. It was relaxed in ωB97X-D3(BJ), in PySCF.", "cross_section": "The binary-encounter-Bethe (BEB) model of Kim and Rudd (Phys. Rev. A 50, 3954), a formula with no fitted constant, on the binding and kinetic energies of Hartree–Fock orbitals from PySCF 2.15.1. Those are in def2-TZVP. The level with the largest share (99%) of the orbital that ωB97X-D3(BJ)'s ion lacks is moved to ωB97M-V's vertical ionisation energy, as is any that lies above that, and the others keep Hartree–Fock's energies, which are often too deep. The rates depend strongly on those levels, so they're rougher than the peak. It's the total over all the ions that a collision gives, but leaves out excitation followed by autoionisation. Orbitals of like energies are listed together. Atoms beyond Ne have that basis uncontracted, and SBKJC core potentials, after Huo and Kim (Chem. Phys. Lett. 319, 576). Ionisation from those cores is left out.", "on_G₀W₀'s_levels": "The same sum, on ωB97X-D3(BJ)'s orbitals in that basis, with their binding energies from PySCF's G₀W₀ (density-fitted, by analytic continuation), and with no level moved. Each estimates a band of the photoelectron spectrum, without spin–orbit coupling, though beyond about 20 eV a real band often breaks up into satellites. Levels that DFT puts deeper than 40 eV only keep DFT's energies, and are marked so. A level's make-up is Löwdin's, in the free atoms' orbitals.", "dipole_and_polarisability": "ωB97M-V without its VV10 term, in PySCF, with all electrons in x2c-TZVPPall and diffuse functions. The polarisability is the electronic part alone, from the dipole in small static fields."}, "checks_against_measurements": ["On 1 measured peak cross section of a transition metal's compound, BEB on Hartree–Fock's levels is off by 0.30 Å² (2.0%), but that is too few to judge. BEB on G₀W₀'s levels is off by 9.7%.", "The rates, and the cross sections away from the peak, aren't checked.", "On 23 measured first photoelectron bands of transition metals' compounds (mostly closed shells), G₀W₀ is off by a mean of 0.25 eV (2.6%) and at most 0.7 eV, which passes the limit of 5% that was set beforehand. Their deeper levels aren't checked.", "On 16 measured polarisabilities (of hydrides, halides, three metallocenes and OsO4), ωB97M-V is off by a mean of 0.31 Å³ (3.6%), which passes the limit of 6% that was set beforehand, as do its trends. It had no case like this one, so this counts as unchecked."], "vertical_ionisation_energy_eV": {"ωB97M-V": 7.63, "PBE0-D3(BJ)": 7.74, "r²SCAN-D4": 7.8, "B2GP-PLYP-D3(BJ)": 7.99}, "Hartree–Fock_orbitals_[binding_eV,kinetic_eV,electrons]": [[8.4, 50.6, 2, "moved to the ionisation energy"], [8.6, 51.7, 2], [10.7, 42.8, 2], [11.3, 61.7, 2], [11.8, 43.2, 2], [13.7, 29.8, 2], [14.7, 29.7, 2], [16.2, 30.0, 2], [16.5, 35.2, 2], [16.7, 47.4, 4], [16.8, 53.7, 6], [17.3, 45.2, 8], [17.6, 48.1, 6], [17.9, 35.4, 2], [18.4, 43.5, 2], [21.5, 68.9, 6], [22.0, 62.9, 2], [23.3, 26.6, 2], [26.8, 34.0, 2], [30.4, 21.7, 2], [40.6, 77.3, 8], [60.4, 59.6, 6], [87.8, 37.2, 2], [308.7, 436.1, 12], [561.6, 794.4, 8]], "BEB_cross_section_Å²": {"8 eV": 0.0645, "10 eV": 0.626, "12 eV": 1.43, "15 eV": 3.01, "20 eV": 6.83, "30 eV": 14.3, "50 eV": 21.4, "70 eV": 23.5, "100 eV": 23.6, "200 eV": 19.7, "500 eV": 12.0, "1000 eV": 7.41}, "its_peak": {"eV": 86, "Å²": 23.8}, "BEB_rate_coefficient_for_Maxwellian_electrons_m³_per_s": {"kT = 2 eV": {"value": 7.9e-16, "with_the_methods'_highest_and_lowest_ionisation_energies": [7e-16, 7.9e-16]}, "kT = 3 eV": {"value": 4.9e-15, "with_the_methods'_highest_and_lowest_ionisation_energies": [4.6e-15, 4.9e-15]}, "kT = 5 eV": {"value": 2.8e-14, "with_the_methods'_highest_and_lowest_ionisation_energies": [2.7e-14, 2.8e-14]}, "kT = 10 eV": {"value": 1.5e-13, "with_the_methods'_highest_and_lowest_ionisation_energies": [1.4e-13, 1.5e-13]}}, "on_G₀W₀'s_levels": {"G₀W₀_levels_[binding_eV,kinetic_eV,electrons,make-up]": [[7.7, 53.5, 4, "46% Ru 4d, 20% C 2p"], [9.4, 51.1, 2, "51% Ru 4d, 26% S 3p"], [9.5, 61.8, 2, "76% Ru 4d"], [10.6, 37.0, 2, "48% S 3p, 26% Ru 4d"], [12.7, 31.2, 2, "43% S 3p, 23% C 2p"], [13.8, 30.3, 2, "55% C 2p, 23% H 1s"], [14.5, 54.3, 2, "36% O 2p, 25% C 2p"], [14.9, 41.9, 4, "42% C 2p, 22% O 2p"], [15.2, 50.7, 12, "51% O 2p, 31% C 2p"], [15.6, 46.5, 6, "42% O 2p, 36% C 2p"], [15.7, 51.6, 2, "37% O 2p, 31% C 2p"], [15.8, 45.4, 2, "47% O 2p, 37% C 2p"], [16.3, 32.6, 4, "44% C 2p"], [18.4, 68.4, 6, "48% O 2p, 22% C 2s"], [18.8, 60.1, 2, "35% O 2p, 27% C 2s"], [20.7, 27.3, 2, "27% S 3s, 24% H 1s"], [23.7, 34.9, 2, "52% C 2s, 34% H 1s"], [26.1, 21.3, 2, "39% S 3s, 30% C 2s"], [34.2, 78.4, 8, "58% O 2s"], [53.5, 60.0, 6, "97% Ru 4p", "DFT's"], [77.0, 37.4, 2, "93% Ru 4s", "DFT's"], [282.3, 435.4, 12, "99% C 1s", "DFT's"], [524.9, 793.7, 8, "100% O 1s", "DFT's"]], "BEB_cross_section_Å²": {"8 eV": 0.0926, "10 eV": 0.913, "12 eV": 2.15, "15 eV": 4.12, "20 eV": 9.73, "30 eV": 18.5, "50 eV": 26.1, "70 eV": 28.1, "100 eV": 27.9, "200 eV": 22.9, "500 eV": 13.8, "1000 eV": 8.47}, "its_peak": {"eV": 81, "Å²": 28.3}, "BEB_rate_coefficient_for_Maxwellian_electrons_m³_per_s": {"kT = 2 eV": 1.2e-15, "kT = 3 eV": 7e-15, "kT = 5 eV": 3.9e-14, "kT = 10 eV": 1.9e-13}, "agreement": "Its first level, at 7.66 eV, is within 1% of ωB97M-V's vertical ionisation energy without its spin–orbit shift. Its peak is 19% above that on Hartree–Fock's levels, and its rate at kT = 3 eV is 43% above theirs."}, "in_ωB97M-V": {"dipole_moment_D": 4.69, "mean_polarisability_Å³": 21.5}, "atoms_in_ωB97X-D3(BJ)_Å": "Ru 0.000 0.000 0.000; C -0.717 0.372 -1.764; O -1.143 0.592 -2.805; C 0.773 -1.758 0.273; O 1.230 -2.797 0.437; C 1.686 0.730 -0.467; O 2.703 1.173 -0.742; C -0.182 1.262 1.453; O -0.321 1.998 2.324; C -2.083 -1.373 2.319; S -2.135 -0.933 0.581; C -3.320 0.412 0.639; H -3.070 -1.739 2.634; H -1.341 -2.175 2.426; H -1.776 -0.511 2.928; H -4.296 0.026 0.967; H -2.971 1.207 1.311; H -3.405 0.810 -0.380", "run_times": ["ωB97X-D3(BJ) relaxations of a neutral species, with its vibrations, and its single points in four functionals and with spin–orbit coupling, and its ions at that structure, its Hartree–Fock orbitals and its dipole in small fields, in PySCF (18 atoms): 1,163 s on 16 vCPUs (AMD EPYC).", "ωB97X-D3(BJ) single points of a neutral and its cation, with the neutral's Hartree–Fock orbitals and G0W0 levels, in PySCF (18 atoms): 491 s on 16 vCPUs (Intel Xeon)."]}